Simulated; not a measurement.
{"formula": "WRuP", "space_group": "Pnma", "property": "relaxed structure and formation energy", "method": {"name": "r²SCAN", "program": "our DFT code", "known_error": "On compounds other than oxides and halides in our tests, it missed measured formation enthalpies by 0.06 eV per atom and volumes by 1.6% on average. Its competing phases and elements may have used any of our builds. Put on one zero, their energies agreed within 0.13 meV per atom in nine of ten, but about one magnetic run in fifty ended in another state."}, "notes": ["A learned potential took the relaxation's first steps, and DFT finished it. No distortion of lower symmetry was looked for, except any that an order of spins or orbitals brings, so the crystal may be unstable against one.", "The values with spin–orbit coupling rest on a further run, with no atom moved. All the others leave it out. In our tests on six compounds, our DFT code and VASP differed by 0.01 eV per atom on average in the coupling's effect on the formation energy.", "The hull is built from a list of measured and predicted phases of these elements, in the same method. Most of those were relaxed by a learned potential and then loosely by DFT, which in a few left the potential's cell as it was.", "In our tests the cohesive energies of 22 transition metals missed by 0.4 eV per atom on average, and a compound carries its elements' errors in proportion.", "The states at the Fermi level are averaged over about 0.1 eV.", "The formation energy is relative to bcc W, hcp Ru and black P (measured enthalpies usually start from red P or else from white P, which lies higher).", "Our list of phases has no other structure of this formula, so none was compared."], "structure": {"cell": {"a": 5.935, "b": 3.894, "c": 6.974}, "sites": [["W", "4c", 0.0257, 0.25, 0.1701], ["Ru", "4c", 0.139, 0.25, 0.5716], ["P", "4c", 0.2526, 0.25, 0.883]], "relaxed_in": "r²SCAN", "before_relaxation": {"source": "a calculated one from the Alexandria database", "space_group": "Pnma", "cell": {"a": 5.961, "b": 3.933, "c": 7.025}, "sites": [["W", "4c", 0.0253, 0.25, 0.1702], ["Ru", "4c", 0.1393, 0.25, 0.572], ["P", "4c", 0.2519, 0.25, 0.8835]]}}, "values": {"formation_energy_eV_per_atom": -0.363, "energy_above_hull_meV_per_atom": 58, "cohesive_energy_eV_per_atom": 6.25, "band_gap_eV": 0.0, "states_at_fermi_level_per_eV_per_atom": 0.71, "unenhanced_sommerfeld_coefficient_mJ_per_K2_per_mol_of_atoms": 1.66, "density_g_per_cm3": 13.02, "volume_Å3_per_atom": 13.43, "magnetic_order": "none", "formation_energy_with_spin_orbit_eV_per_atom": -0.345, "band_gap_with_spin_orbit_eV": 0.0, "states_at_fermi_level_with_spin_orbit_per_eV_per_atom": 0.71, "dimensions_of_bonding": 3, "is_polar": false, "nearest_neighbours_Å": {"Ru–P": 2.27, "W–P": 2.41}, "neighbours": {"W": "5 P (1 at 2.41, 2 at 2.58 and 2 at 2.78 Å), 6 Ru at 2.83 to 2.88 Å and 4 W (2 at 3.08 and 2 at 3.17 Å) [1 more P at 3.51 Å]", "Ru": "4 P (1 at 2.27, 1 at 2.31 and 2 at 2.44 Å), 2 Ru at 2.74 Å and 6 W at 2.83 to 2.88 Å [RuP₄ tetrahedron, angles 99 to 116°]", "P": "4 Ru (1 at 2.27, 1 at 2.31 and 2 at 2.44 Å) and 5 W (1 at 2.41, 2 at 2.58 and 2 at 2.78 Å)"}, "lowest_mixture_of_other_formulas": [{"formula": "RuP", "space_group": "Pnma", "share_of_atoms": 0.667, "formation_energy_eV_per_atom": -0.631, "structure_is_from": "the Materials Project"}, {"formula": "W", "share_of_atoms": 0.333}], "energy_above_that_mixture_meV_per_atom": 58}, "notes_on_the_results": {"notes": ["Through its 5 P, W shares edges with 6 W and 6 Ru, and corners with 8 W (W–P–W 135 to 139°) and 8 Ru. Through its 4 P, Ru shares edges with 6 W and 2 Ru, and corners with 8 W and 8 Ru (Ru–P–Ru 106 to 126°).", "The relaxed crystal is itself among the listed phases, one built by analogy with a form of MoRuP.", "No lower state came from starting with parallel or opposed spins. The first, coarse run had moments, which died in the relaxation."]}, "run_times": {"relaxation_and_ground_state": ["The learned potential PET-MAD, first guess at the structure, which DFT may not use (12 atoms): 11 s on 4 vCPUs (AMD EPYC).", "Our DFT code, r²SCAN single point, 10 runs (12 atoms): from 10 s (200 k-points, light settings) to 26 s (200 k-points, spin-polarised, light settings) on 4 vCPUs (AMD EPYC), summing to 3.0 min.", "Our DFT code, r²SCAN single point, 3 runs (spin-polarised, light settings): from 10 s (12 atoms, 200 k-points) to 20 s (24 atoms, 120 k-points) on 16 vCPUs (AMD EPYC), summing to 48 s.", "Our DFT code, r²SCAN relaxation, 3 runs (12 atoms): from 15 s (540 k-points, 4 steps) to 29 s (224 k-points, spin-polarised, 8 steps) on 16 vCPUs (AMD EPYC), summing to 66 s.", "Our DFT code, r²SCAN single point with band energies (12 atoms, 280 k-points, bands at 254 k-points): 12 s on 16 vCPUs (AMD EPYC).", "Our DFT code, r²SCAN single point with density of states (12 atoms, 128 k-points, 1,024-point k-mesh for the density of states): 10 s on 16 vCPUs (AMD EPYC).", "Our DFT code, r²SCAN+SOC single point with density of states (12 atoms, 128 k-points, 1,024-point k-mesh for the density of states): 29 s on 16 vCPUs (AMD EPYC).", "Together these used 57 vCPU-minutes."]}}